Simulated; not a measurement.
{"formula": "Na2TiOS2", "space_group": "P2_1/c", "property": "band gap", "method": {"name": "HSE06, without phonons or spin–orbit coupling, but for the values that name the coupling", "program": "dft", "known_error": "In our tests on 25 oxides of early transition metals to which it gave 2 to 4 eV, HSE06 missed the measured gap, mostly an edge of absorption, by 0.4 eV on average, and was usually too wide."}, "notes": ["Coordinates of k are in the reciprocal axes of the conventional cell."], "values": {"band_gap_eV": 3.65, "gap_type": "direct", "valence_top_at": "zone-boundary point k = (0.5, 0, 0)", "conduction_bottom_at": "zone-boundary point k = (0.5, 0, 0)", "least_direct_gap_eV": 3.65, "band_gap_with_spin_orbit_eV": 3.65}, "structure": {"cell": {"a": 6.862, "b": 13.588, "c": 5.739, "beta": 113.26}, "sites": [["Na", "4e", 0.1041, 0.1384, 0.0448], ["Na", "4e", 0.2866, 0.5573, 0.1483], ["Ti", "4e", 0.4776, 0.1835, 0.6592], ["O", "4e", 0.4819, 0.7074, 0.1366], ["S", "4e", 0.1372, 0.1434, 0.5574], ["S", "4e", 0.3088, 0.5583, 0.6486]], "relaxed_in": "r²SCAN", "starting_structure": "a calculated one from the Materials Project"}, "ground_state": {"method": "r²SCAN", "program": "dft", "energy_above_hull_meV_per_atom": 0, "band_gap_eV": 2.83, "magnetic_order": "none"}, "notes_on_the_results": {"notes": ["Spin–orbit coupling doesn't change the gap in r²SCAN on this structure, and so is taken not to change HSE06's."]}, "run_times": {"this_property": ["HSE06 single point with band energies (24 atoms, 24 k-points, bands at 7 k-points): 24 s on 32 vCPUs (AMD EPYC).", "r²SCAN+SOC single point with band energies (24 atoms, 24 k-points, with a search for the band edges over many further k-points): 27 s on 16 vCPUs (AMD EPYC).", "Together these used 20 vCPU-minutes.", "Of these, the runs added for a study of the band edges with spin–orbit coupling (methods run: r²SCAN+SOC) used 7.2 vCPU-minutes.", "A calculation may also rest on runs that weren't added for it."]}}